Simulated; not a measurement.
{"formula": "Ta2O3(TeO3)2", "space_group": "P2_1/c", "property": "point defect", "of": {"defect": "C on O's site", "site": ["O", "4e", 0.2845, 0.065, 0.9104]}, "method": {"name": "r²SCAN supercell at one k-point, searched from several starting structures in PBEsol, corrected for its size, and set against HSE06's band edges", "program": "VASP 6.6.1, with our DFT code for the band edges and the permittivity, and pydefect 0.10.1 for the correction", "known_error": "Twenty-four acceptors' levels were 0.26 eV from measured ones on average, and mostly too deep; formation energies were 0.5 eV off for Schottky and Frenkel pairs, nearly all in halides, and a like calculation of neutral oxygen vacancies was 0.8 eV off."}, "notes": ["The band edges are HSE06's, by our DFT code, 4.7 eV apart. Aligned by the mean electrostatic potential, HSE06's valence-band top lies 0.61 eV below r²SCAN's, and its conduction-band bottom 0.32 eV above r²SCAN's, whose gap is 3.74 eV with the supercell's settings. These values leave out spin–orbit coupling, which narrows the ground state's gap by 0.10 eV. Unless it is said below, a deep level stays put while those edges move, so its depth changes by that edge's shift.", "The remaining notes are on the crystal's structure and ground state.", "In a wide-gap oxide of Ti, V, Nb, Ta, Mo or W, the gap in r²SCAN is typically 0 to 15% below the measured edge of absorption, by our tests."], "caution": "Some of these results are doubtful; see the notes after them.", "values": {"stable_charges": null, "transition_levels": null, "formation_energy_with_fermi_level_at_valence_band_top_eV": null, "formation_energy_with_fermi_level_in_mid_gap_eV": null}, "structure": {"cell": {"a": 7.155, "b": 7.557, "c": 14.731, "beta": 102.78}, "sites": [["Ta", "4e", 0.0538, 0.2011, 0.9329], ["Ta", "4e", 0.3671, 0.0042, 0.5986], ["Te", "4e", 0.1292, 0.6367, 0.8162], ["Te", "4e", 0.461, 0.064, 0.8338], ["O", "2a", 0, 0, 0], ["O", "2d", 0.5, 0, 0.5], ["O", "4e", 0.0946, 0.5923, 0.6886], ["O", "4e", 0.1142, 0.0977, 0.3531], ["O", "4e", 0.1751, 0.6705, 0.0526], ["O", "4e", 0.2076, 0.196, 0.5439], ["O", "4e", 0.2771, 0.0487, 0.7202], ["O", "4e", 0.2845, 0.065, 0.9104], ["O", "4e", 0.3986, 0.657, 0.8327], ["O", "4e", 0.4803, 0.1914, 0.3284]], "relaxed_in": "r²SCAN", "starting_structure": "a measured one from the Crystallography Open Database"}, "ground_state": {"method": "r²SCAN", "program": "our DFT code", "energy_above_hull_meV_per_atom": 0, "magnetic_order": "none"}, "notes_on_the_results": {"notes": ["Charges from +4 to −2 were calculated, in a supercell of 104 atoms whose images lie 10.4 Å apart. There, at one mean-value k-point, away from Γ, VASP relaxed 27 defect structures with PBEsol, and then, with r²SCAN, the best at each charge that the defect held. A relaxation stops, often at its first step in the second functional, once it is predicted to gain under 4 meV more in the first or 8 meV in the second, and that gain is counted. One that runs out of steps may have up to 50 meV left. The size correction (after Kumagai and Oba) uses a static permittivity of 20 to 27 by axis. Of three sites it is on the one that is lowest at a charge of −2, by 0.04 and 1.13 eV in PBEsol. Its other charges were started only there, and on another site its levels may differ. Of the ten sites that O has, only three were calculated.", "The defect's levels aren't settled, since at a charge of −2 the whole cell rearranged. Started from the same rearrangement, the perfect supercell gains nothing that matters in PBEsol, so the rearrangement is the defect's own, and reaches too far for this cell.", "The study goes on without counting those runs of the defect, so none of the numbers below is settled. As the Fermi level rises through the gap, the defect's charge goes from +4 to +2, then +1, then −2. (+4/+2) lies 2.56 eV above the valence-band top and 2.11 eV below the conduction-band bottom. It takes more than one electron at once (negative U), and there the charge +3 lies 0.40 eV higher. (+2/+1) lies 3.24 eV above the valence-band top and 1.44 eV below the conduction-band bottom. (+1/−2) lies 3.25 eV above the valence-band top and 1.42 eV below the conduction-band bottom. It takes more than one electron at once (negative U), and there the charge 0 lies 0.47 eV higher and −1 lies 0.09 eV higher.", "At a charge of −2, it has 1 Te at 1.93 Å and 1 Ta at 1.97 Å, where O had 1 Te at 1.87 Å and 1 Ta at 2.03 Å, and lies 0.5 Å off the site. At a charge of +1, with one unpaired electron and 60% of the atoms' spin on one C and one O, it has 1 O at 1.29 Å and 1 Ta at 2.16 Å, where O had 1 Te at 1.87 Å and 1 Ta at 2.03 Å (of which 1 Te is now 2.17 Å away), and lies 0.9 Å off the site, and one Te atom has moved 0.9 Å off its site. At a charge of +2, it has 1 O at 1.20 Å, where O had 1 Te at 1.87 Å and 1 Ta at 2.03 Å (of which 1 Ta is now 2.32 Å away and 1 Te is now 2.30 Å away), and lies 0.9 Å off the site, and one Te atom has moved 1.0 Å off its site. At a charge of +4, it has 1 O at 1.13 Å, where O had 1 Te at 1.87 Å and 1 Ta at 2.03 Å (of which 1 Ta is now 2.38 Å away and 1 Te is now 3.39 Å away), and lies 0.5 Å off the site, and one O atom has moved 2.3 Å off its site.", "Formation energy, not settled: 3.91 eV with the Fermi level in mid-gap (−5.44 eV at the valence-band top and 3.34 eV at the conduction-band bottom), under the conditions of growth that favour the defect most, with chemical potentials, counted from the elements at 0 K, of −0.78 eV for C and −1.66 eV for O, in equilibrium with elemental Te, solid Ta₆O₁₃(TeO₃)₂ (structure by analogy) and solid CO₂ from the Materials Project. Where the energy is below zero, the defect would form until it had moved the Fermi level.", "At a charge of +3 the defect can capture an electron from the conduction-band bottom, which frees 2.50 eV. Its luminescence isn't settled, since its levels aren't, so these numbers are only for information. The atoms then move, by 7.4 amu^½ Å in mass-weighted distance, and give 1.31 eV to phonons, so the emission peaks at 1.19 eV. Of that relaxation, 0.22 eV is the correction for the cell's size, mostly for the ions' polarisation beyond it. The motion and its forces are only those within the cell. By the forces that set off that motion, the phonons' mean energy is 71 meV, and so the Huang–Rhys factor is 18. That makes the band 0.72 eV wide at half its height in the cold, and 0.77 eV at 300 K. The two states' parabolas cross 0.27 eV up, which is the classical barrier to capture without light. Any error in HSE06's gap passes into these energies. This capture is at the level (+3/+2), 2.17 eV above the valence-band top and 2.50 eV below the conduction-band bottom. That isn't among the levels above, since the state at a charge of +3 misses being stable by 0.40 eV where it comes nearest. In that state, with one unpaired electron and 66% of the atoms' spin on one Te, one O and one C, it has 1 O at 1.17 Å, where O had 1 Te at 1.87 Å and 1 Ta at 2.03 Å (of which 1 Ta is now 2.52 Å away and 1 Te is now 2.54 Å away), and lies 0.9 Å off the site, and one Te atom has moved 1.3 Å away from the defect's site.", "At a charge of −2 at least one starting structure didn't settle, or rearranged the whole cell, and is left out.", "These further numbers aren't settled. Another state at a charge of −2 isn't counted, since the whole cell rearranged. If it is counted, then by r²SCAN's own states, at +4, +3, +2, +1, 0, −1 and −2, the uncounted state at a charge of −2 misses being stable by 0.32 eV.", "No charge more positive than +4 was calculated, though it may reach one, so a level may be missing, and the formation energy too high. Only the nearest neighbours are listed, so longer bonds may be left out."]}, "run_times": {"this_property": ["Our DFT code, r²SCAN single point (52 atoms, 18 k-points): 15 s on 16 vCPUs (Intel Xeon).", "Our DFT code, HSE06 single point with band energies (52 atoms, 8 k-points, bands at 2 k-points): 2.1 min on 32 vCPUs (AMD EPYC).", "Our DFT code, r²SCAN single point with band energies (52 atoms, 24 k-points, bands at 4 k-points): 11 s on 16 vCPUs (AMD EPYC).", "Our DFT code, r²SCAN DFPT Γ-point phonons, permittivity and Born charges with their ground state (52 atoms, 18 k-points, further k-points of its own for the field's response): 2.8 min on 16 vCPUs (AMD EPYC).", "pydefect, finite-size charge corrections, 33 runs: 1 to 3 s each on 4 vCPUs (AMD EPYC), summing to 71 s.", "Its runs, timed or not, include those on the perfect crystal, and any on an element, but not those behind its hull of competing phases."]}}